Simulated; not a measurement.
{"formula": "NiAu2(CN)8·8H2O", "space_group": "P-1", "property": "relaxed structure and formation energy", "method": {"name": "r²SCAN+rVV10", "program": "dft", "known_error": "On molecular and organic crystals with hydrogen in our tests, none with a Hubbard U, it put 14 formation energies 0.1 eV per atom below their measured enthalpies, and made volumes 5% too small, on average. Its competing phases and elements may have used any of our builds. Put on one zero, their energies agreed within 0.13 meV per atom in nine of ten, but about one magnetic run in fifty ended in another state."}, "notes": ["A learned potential took the relaxation's first steps, and DFT finished it. No distortion of lower symmetry was looked for, except any that an order of spins or orbitals brings, so the crystal may be unstable against one.", "The values with spin–orbit coupling rest on a further run, with no atom moved and the spins started along c. All the others leave it out.", "The hull is built from a list of measured and predicted phases of these elements, in the same method. Most of those were relaxed by a learned potential and then loosely by DFT, which in a few left the potential's cell as it was.", "In our tests the cohesive energies of 22 transition metals missed by 0.4 eV per atom on average, and a compound carries its elements' errors in proportion.", "The formation energy leaves out zero-point energy, which matters with so much hydrogen.", "A label such as Au1 counts that element's sites, in the structure's order.", "Our list of phases has no other structure of this formula, so none was compared.", "Without a U, the gap in r²SCAN+rVV10 of a compound with moments on an open d shell can be several times too narrow.", "r²SCAN+rVV10 can choose the wrong magnetic order, or give one to a crystal that really has none."], "caution": "Some of these results are doubtful; see the notes after them.", "structure": {"cell": {"a": 6.369, "b": 8.306, "c": 10.042, "alpha": 93.4, "beta": 105.9, "gamma": 99.17}, "sites": [["Ni", "1a", 0, 0, 0], ["Au", "1f", 0.5, 0, 0.5], ["Au", "1g", 0, 0.5, 0.5], ["C", "2i", -0.0103, 0.5755, 0.3144], ["C", "2i", 0.0995, 0.7302, 0.5902], ["C", "2i", 0.3162, 0.0037, 0.3047], ["C", "2i", 0.4516, 0.224, 0.5504], ["O", "2i", 0.0144, 0.2491, 0.0331], ["O", "2i", 0.2611, 0.0282, 0.9162], ["O", "2i", 0.3971, 0.445, 0.1645], ["O", "2i", 0.4156, 0.703, 1.0024], ["N", "2i", 0.0216, 0.3827, 0.7944], ["N", "2i", 0.1555, 0.8637, 0.6429], ["N", "2i", 0.2115, 0.0056, 0.1915], ["N", "2i", 0.4265, 0.3544, 0.5809], ["H", "2i", 0.0173, 0.2975, 0.9458], ["H", "2i", 0.1475, 0.3135, 0.1025], ["H", "2i", 0.2271, 0.9957, 0.8168], ["H", "2i", 0.2681, 0.7323, 0.9741], ["H", "2i", 0.3803, 0.126, 0.9416], ["H", "2i", 0.4042, 0.6173, 0.0649], ["H", "2i", 0.4716, 0.4919, 0.2602], ["H", "2i", 0.4982, 0.3896, 0.1272]], "relaxed_in": "r²SCAN+rVV10", "before_relaxation": {"source": "a calculated one from the Materials Cloud three-dimensional crystals database, as copied in the data set Massive Atomic Diversity", "space_group": "P-1", "cell": {"a": 6.473, "b": 8.256, "c": 10.122, "alpha": 93.98, "beta": 107.76, "gamma": 100.26}, "sites": [["Ni", "1a", 0, 0, 0], ["Au", "1f", 0.5, 0, 0.5], ["Au", "1g", 0, 0.5, 0.5], ["C", "2i", 0.0004, 0.5813, 0.3207], ["C", "2i", 0.1066, 0.7303, 0.5979], ["C", "2i", 0.3137, 0.0101, 0.3053], ["C", "2i", 0.4527, 0.2211, 0.5589], ["O", "2i", 0.0066, 0.2522, 0.026], ["O", "2i", 0.2607, 0.0321, 0.9239], ["O", "2i", 0.397, 0.4502, 0.1504], ["O", "2i", 0.4088, 0.6999, 0.9952], ["N", "2i", 0.0012, 0.3712, 0.7848], ["N", "2i", 0.1683, 0.8653, 0.6561], ["N", "2i", 0.2054, 0.0159, 0.1914], ["N", "2i", 0.4275, 0.3512, 0.5944], ["H", "2i", 0, 0.2926, 0.9332], ["H", "2i", 0.1511, 0.3224, 0.0915], ["H", "2i", 0.2264, 0.9928, 0.8234], ["H", "2i", 0.2595, 0.7288, 0.9701], ["H", "2i", 0.3854, 0.1331, 0.9512], ["H", "2i", 0.4025, 0.6119, 0.0592], ["H", "2i", 0.4706, 0.5015, 0.2493], ["H", "2i", 0.4991, 0.3906, 0.1165]]}}, "values": {"formation_energy_eV_per_atom": -0.358, "energy_above_hull_meV_per_atom": 294, "cohesive_energy_eV_per_atom": 4.38, "band_gap_eV": 2.83, "gap_is_direct": true, "least_direct_gap_eV": 2.83, "density_g_per_cm3": 2.67, "volume_Å3_per_atom": 11.66, "magnetic_order": "ferromagnetic", "kind_of_order_is_decided_in_this_method": false, "net_moment_μB_per_formula_unit": 2.0, "formation_energy_with_spin_orbit_eV_per_atom": -0.363, "band_gap_with_spin_orbit_eV": 2.84, "dimensions_of_bonding": 1, "is_polar": false, "nearest_neighbours_Å": {"O–H": 0.97, "C–N": 1.15, "Au–C": 1.99, "Ni–N": 2.02}, "neighbours": {"Ni": "2 N at 2.02 Å and 4 O (2 at 2.05 and 2 at 2.06 Å) [NiN₂O₄ octahedron, angles 87 to 93°]", "Au1 and Au2": "4 C at 1.99 Å [AuC₄ square]", "C1, C2, C3 and C4": "1 N at 1.15 to 1.16 Å and 1 Au at 1.99 Å (N–C–Au 178 to 179°)", "O1 and O2": "2 H at 0.97 to 0.99 Å (103 to 108° apart) and 1 Ni at 2.05 to 2.06 Å", "O3 and O4": "2 H at 0.97 to 0.99 Å (105 to 110° apart)", "N1, N2 and N4": "1 C at 1.15 to 1.16 Å", "N3": "1 C at 1.15 Å and 1 Ni at 2.02 Å (C–N–Ni 174°)", "H1": "1 O at 0.99 Å, facing 1 N at 1.72 Å (O–H···N 180°)", "H2, H5 and H8": "1 O at 0.99 Å, facing 1 O at 1.71 to 1.73 Å (O–H···O 155 to 176°)", "H3 and H7": "1 O at 0.97 Å, facing 1 N at 1.88 to 1.91 Å (O–H···N 160 to 161°)", "H4 and H6": "1 O at 0.98 Å, facing 1 O at 1.80 to 1.81 Å (O–H···O 162 to 173°)"}, "lowest_mixture_of_other_formulas": [{"formula": "NH4CH2O2N", "space_group": "Ibam", "share_of_atoms": 0.639, "formation_energy_eV_per_atom": -0.731, "structure_is_from": "the Materials Project"}, {"formula": "NiCO3", "space_group": "R-3c", "share_of_atoms": 0.116, "formation_energy_eV_per_atom": -1.456, "structure_is_from": "the Materials Project"}, {"formula": "C", "share_of_atoms": 0.093}, {"formula": "C3H6N6", "space_group": "P2_1/c", "share_of_atoms": 0.058, "formation_energy_eV_per_atom": -0.23}, {"formula": "N2", "space_group": "P4_2/mnm", "share_of_atoms": 0.046, "formation_energy_eV_per_atom": -0.047, "structure_is_from": "the Materials Project"}, {"formula": "Au", "share_of_atoms": 0.046}], "energy_above_that_mixture_meV_per_atom": 294}, "measured": ["Measured at 293 K: a = 6.622 Å, b = 8.549 Å, c = 10.012 Å, α = 92.75°, β = 106.00° and γ = 99.63° (Geisheimer et al., Dalton transactions, 2011; COD 7015980). The relaxed volume is 6.2% smaller. In the measured cell, the relaxed fractional coordinates put every atom but H within 0.22 Å of its measured place, and every H within 0.45 Å. A measured place of H is often rough, above all where it was found with X-rays, which hardly see H and put it too near the atom that it is bonded to. One C atom's nearest N in the measured crystal lies at 1.13 Å, and in the relaxed one those two lie 1.16 Å apart. Either the calculation or the measurement may be at fault, since published coordinates are often much less sure than the cell.", "Measured: volume 12.43 Å³/atom (293 K, diffraction)."], "notes_on_the_results": {"notes": ["Another state ties with parallel spins, which are shown by convention.", "The lowest orders that were compared lie within 1 meV per magnetic atom of each other, so in this method the crystal would order only below about 10 K, if at all, unless other pairs of spins couple more strongly.", "The strongest bonds, judged by their lengths, form chains and separate AuC₄N₄ and H₂O groups, and the shortest contact between those is O–H at 1.71 Å. Between atoms other than H it is O–O at 2.65 Å.", "The formation energy is relative to ferromagnetic fcc Ni, fcc Au, graphite, O₂ molecules, N₂ molecules and H₂ molecules.", "The magnetic order is undecided, since the lowest states are too close to rank with confidence.", "The gap depends on the order: in r²SCAN+rVV10 and on the same k-points, another state, with opposed spins and no net moment, has a gap that is 0.05 eV wider.", "The band gap is direct, at the zone-boundary point k = (0.5, 0, −0.5). Both edges of the gap belong to the minority spin. Here k is in the reciprocal axes of the conventional cell."]}, "run_times": {"relaxation_and_ground_state": ["The learned potential PET-OMat, first guess at the structure, which DFT may not use (43 atoms): 14 s on 4 vCPUs (Intel Xeon).", "r²SCAN+rVV10 single point, 2 runs (43 atoms, spin-polarised): 11 s (24 k-points) and 56 s (96 k-points) on 16 vCPUs.", "r²SCAN+rVV10 single point, 17 runs: from 13 s (43 atoms, 12 k-points, spin-polarised, light settings) to 65 s (86 atoms, 9 k-points, spin-polarised, light settings) on 4 vCPUs, summing to 8.1 min.", "r²SCAN+rVV10 relaxation, 3 runs (spin-polarised): from 51 s (43 atoms, 24 k-points, 9 steps) to 98 s (86 atoms, 48 k-points, 2 steps) on 16 vCPUs (AMD EPYC), summing to 3.4 min.", "r²SCAN+rVV10 relaxation (43 atoms, 90 k-points, spin-polarised, 2 steps): 4 s on one H100 GPU.", "r²SCAN+rVV10 single point with band energies, 3 runs (43 atoms, 96 k-points, spin-polarised): from 46 s (bands at 30 k-points) to 62 s (bands at 85 k-points) on 16 vCPUs, summing to 2.6 min.", "r²SCAN+rVV10 single point with band energies (43 atoms, 12 k-points, bands at 16 k-points, spin-polarised): 23 s on 4 vCPUs (AMD EPYC 9R45).", "r²SCAN+rVV10+SOC single point with band energies (43 atoms, 12 k-points, bands at 16 k-points): 3.4 min on 16 vCPUs (Intel Xeon 6975P-C).", "Together these used 3.4 vCPU-hours and 4 s of an H100."]}}